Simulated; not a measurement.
{"formula": "VOF2", "space_group": "Cc", "property": "magnetic ground state among collinear orders", "method": {"name": "r²SCAN+U (U = 1 eV on V)", "program": "dft", "known_error": "On oxides and halides with a U in our tests, it told rightly whether a magnet has a net moment or is an antiferromagnet in 158 of 184, missed measured ordered moments by 0.3 μB on average, and gave an order to 10 of 11 that really have none. Its competing phases and elements may have used any of our builds. Put on one zero, their energies agreed within 0.13 meV per atom in nine of ten, but about one magnetic run in fifty ended in another state."}, "notes": ["The moments are spins alone, and a site's is that within a sphere whose radius is about 0.4 of its atom's shortest bond.", "In our tests on five chlorides and bromides, the gap in r²SCAN with a U was up to 1.5 eV too narrow. We have tested no fluoride, whose gap may be several eV too narrow.", "A U can give moments to a compound with one d electron that really has none, as it does the metal SrVO₃, and VO₂, whose ions really pair."], "caution": "Some of these results are doubtful; see the notes after them.", "values": {"magnetic_order": "antiferromagnetic", "kind_of_order_is_decided_in_this_method": true, "net_moment_μB_per_formula_unit": 0.0, "site_moments_μB": {"V": [0.74, -0.74], "O": [0.13, -0.13]}, "list_of_orders": [{"order": "the ground state's order (spins opposed in all of the V–V pairs at 3.62 Å, none at 3.70 Å, all at 3.76 Å, all at 5.13 Å and none at 5.15 Å)", "energy_meV_per_magnetic_atom": -5.4}, {"order": "spins opposed in all of the V–V pairs at 3.62 Å, all at 3.70 Å, all at 3.76 Å, none at 5.13 Å and none at 5.15 Å", "energy_meV_per_magnetic_atom": -5.2}, {"order": "spins opposed in half of the V–V pairs at 3.62 Å, half at 3.70 Å, half at 3.76 Å, none at 5.13 Å and none at 5.15 Å", "energy_meV_per_magnetic_atom": -2.5}, {"order": "spins opposed in none of the V–V pairs at 3.62 Å, half at 3.70 Å, all at 3.76 Å, half at 5.13 Å and all at 5.15 Å", "energy_meV_per_magnetic_atom": -2.4}, {"order": "parallel spins", "energy_meV_per_magnetic_atom": 0}]}, "structure": {"cell": {"a": 8.864, "b": 5.154, "c": 5.286, "beta": 123.59}, "sites": [["V", "4a", 0, 0.2402, 0], ["O", "4a", 0.2131, 0.1778, 0.2161], ["F", "4a", 0.0024, 0.4365, 0.6895], ["F", "4a", 0.4233, 0.4419, 0.732]], "relaxed_in": "r²SCAN+U (U = 1 eV on V)", "starting_structure": "a calculated one from the Materials Project"}, "ground_state": {"method": "r²SCAN+U", "program": "dft", "energy_above_hull_meV_per_atom": 30}, "notes_on_the_results": {"notes": ["By their coarse meshes of k-points, the list's energies can be several meV off.", "The crystal lies 30 meV per atom above another structure of this formula, one from our own calculations in space group Cc too but with its atoms arranged differently.", "Spins are opposed in all of the V–V pairs at 3.62 Å and in none at 3.70 Å. The spins form alternating (1 0 −1) layers, 2.6 Å apart. The pairs that F bridges at over 140° are V–F–V at 3.76 Å (152°), all opposed.", "This is the lowest state found from ten collinear starts. The list's distances and energies, per V, are from rougher runs with fewer k-points, on the structure relaxed from parallel spins. With the full k-points, and relaxed only where that promised a gain, this state lies 5.4 meV per V below parallel spins. Relaxing this order promised next to no gain, so its structure is the one to which the parallel start relaxed. The list leaves out further states, from −2.2 up.", "The electrons with a U may settle in several states, and this is the lowest that a search found in this cell."]}}